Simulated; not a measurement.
{"formula": "Au2O(SeO3)2", "space_group": "Pba2", "property": "electric field gradients and quadrupole couplings", "method": {"name": "r²SCAN+rVV10", "program": "dft", "known_error": "These runs use's own PAW data, which differ from the ground state's."}, "notes": ["The gradients are for atoms at rest. Vzz is the tensor's principal value of largest size. A coupling is the size of eQVzz/h, for the isotope's tabulated quadrupole moment Q (Stone, IAEA, INDC(NDS)-0833, 2021). A site's number counts its element's sites in the structure's order.", "Spin–orbit coupling is left out, which can move the gradients at and beside Au. In our tests it moved some heavy elements' by next to nothing, and Bi's in Bi₂Se₃ by over half.", "The remaining notes are on the crystal's structure and ground state.", "In our tests on compounds of Rh, Ir, Pd, Pt or Au with oxygen or a halogen, the gap in r²SCAN+rVV10 was typically 30 to 50% narrower than HSE06's, which may itself be too wide."], "caution": "Some of these results are doubtful; see the notes after them.", "structure": {"cell": {"a": 6.911, "b": 11.419, "c": 3.977}, "sites": [["Au", "4c", 0.1927, 0.0645, 0], ["Se", "4c", 0.1059, 0.3271, 0.2644], ["O", "2a", 0, 0, 0.6879], ["O", "4c", 0.0324, 0.2107, 0.0148], ["O", "4c", 0.1223, 0.6247, 0.3614], ["O", "4c", 0.1587, 0.4173, 0.9298]], "relaxed_in": "r²SCAN+rVV10", "starting_structure": "a calculated one from the Materials Project"}, "values": {"sites": {"Au": {"Vzz_1e21_V_per_m2": -4.82, "asymmetry": 0.68, "Vzz_axis": "towards a neighbouring O", "isotope": "197Au", "quadrupole_coupling_size_MHz": 63.8, "highest_NQR_line_MHz": 34.3}, "Se": {"Vzz_1e21_V_per_m2": -34.8, "asymmetry": 0.1}, "O1": {"Vzz_1e21_V_per_m2": -22.2, "asymmetry": 0.22, "isotope": "17O", "quadrupole_coupling_size_MHz": 13.7, "highest_NQR_line_MHz": 4.08}, "O2": {"Vzz_1e21_V_per_m2": 13.5, "asymmetry": 0.91, "isotope": "17O", "quadrupole_coupling_size_MHz": 8.38, "highest_NQR_line_MHz": 2.25}, "O3": {"Vzz_1e21_V_per_m2": 14.3, "asymmetry": 0.68, "isotope": "17O", "quadrupole_coupling_size_MHz": 8.88, "highest_NQR_line_MHz": 2.47}, "O4": {"Vzz_1e21_V_per_m2": -14.9, "asymmetry": 0.89, "isotope": "17O", "quadrupole_coupling_size_MHz": 9.2, "highest_NQR_line_MHz": 2.47}}}, "ground_state": {"method": "r²SCAN+rVV10", "program": "dft", "energy_above_hull_meV_per_atom": 5, "magnetic_order": "none"}, "notes_on_the_results": {"notes": ["By Löwdin's projections in the DFT code, Au's d orbitals hold 8.99 electrons, and dxy + dx²−y² − (dxz + dyz)/2 − dz² is +0.33, with z along the axis of Vzz. These counts move charge from anions to cations, so they compare only between sites with like neighbours, and to about 0.03 electron. A positive imbalance makes Vzz more positive, but uneven p orbitals, which aren't counted, often outweigh it.", "The gradient at Au is less sure than the known error says. Those of linear gold(I) were 11 to 38% too small, and those of square-planar gold(III) up to 1.9 mm/s off, most of all where the measured one is near zero.", "Where the asymmetry is near 1, Vzz's sign and axis say little."]}, "run_times": {"this_property": ["r²SCAN+rVV10 single point with electric field gradients (22 atoms, 120 k-points): 76 s on 4 vCPUs (Intel Xeon).", "r²SCAN+rVV10 single point (22 atoms, 120 k-points): 19 s on 16 vCPUs (AMD EPYC).", "Together these used 10 vCPU-minutes."]}}